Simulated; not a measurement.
{"material": "amorphous Ga₂Sn₂O₇ on monolayer WSe₂", "family": "amorphous insulators on monolayer channels", "design": {"channel": "WSe2", "host": "Ga", "guest": "Sn", "share": 0.5, "nitrogen": 0}, "what": "one periodic stack of amorphous Ga₂Sn₂O₇ and monolayer WSe₂, with two interfaces", "formula": "Ga24Sn24W12H8O88Se24", "method": "A stack is periodic, with one perfect trigonal prismatic sheet of 12 formula units between the two faces of a film of the insulator. The film was melted and quenched alone by the learned potential PET-MAD, with every mass set to 25 u, and four hydrogens on each face, which extra anions balance (two H₂O in an oxide). Restraints kept it within 21 Å, the anions apart, and each hydrogen on an anion near its face. That potential, with D3's dispersion, laid the sheet on the film and set the stack's height. Then r²SCAN+rVV10 relaxed its atoms for up to about eight steps at Γ, and r²SCAN at one other k-point lined up the sheet and the film's middle by the potentials at their atoms. The insulator's edges are medians over 6 cells of the glass alone, which PET-MAD quenched and r²SCAN relaxed. They are from PBE0 with 1/ε∞ of exact exchange, in one snapshot of PET-MAD's zero-point and 300 K vibrations. The sheet is cut from the 2H crystal, as r²SCAN+rVV10 relaxes that. Its edges are the free sheet's in HSE06, each moved as spin–orbit coupling moves r²SCAN's. The code is our DFT code, but for the crystal, the spin–orbit shifts and the glass's ε∞, which are VASP's.", "check_against_measurements": {"summary": "This method failed its check, against 20 barriers for holes by photoemission on MoS₂ and WS₂ of one or more layers. A change of insulator was 1.31 eV off (root mean square), where 0.5 was allowed and predicting no change gives 1.28. The values were 1.0 eV off, and the worst, one each of TiO₂ and ZnO, 2.5 eV. Three changes of channel on silica were 0.95 eV off, against 0.57. Six conduction edges by internal photoemission were from 0.4 eV too low to 1.4 eV too high. These figures are from before hydrogen was tethered to the anions in the melt. The channel's gap, which the barrier for electrons subtracts, is unchecked, as are the density, the permittivity and the bonds.", "properties": {}}, "caveats": ["The barriers rest on the dipoles of the film's faces, which the potential and the assumed amount of hydrogen set, and the standard errors leave that out. The potential feels no long-range field, and nothing keeps a film unpolarised. So a stack's barriers are for the film's middle, between faces whose own can differ by 2 eV. An insulator that is grown on a sheet may meet it quite differently, and its screening of the sheet's gap isn't included.", "A stack has a gap if r²SCAN gives it over 0.3 eV at its one k-point. The others are averaged in, and the mean is unsound if they are the majority.", "By our own rule, a cell is partly crystallised if its cations' strongest Bragg peak is over half a perfect crystal's. Glassy ones have 0.15 to 0.4 of it, and some lie between.", "The hybrid's gaps of these glasses can miss those of real films by about 2 eV either way. Silica's is 9.9 eV against a measured 8.9 (Afanas'ev and Stesmans, 2000).", "The quick quench leaves defects in some films, such as molecules of water, or silicon with under four anions."], "this_stack": {"electron_barrier_ev": -2.275, "hole_barrier_ev": 3.89, "r2scan_gap_at_one_k_point_ev": 0.257}, "mean_of_all_stacks": {"electron_barrier_ev": -1.832, "hole_barrier_ev": 3.447, "percent_with_a_gap": 56.25}, "partly_crystallised": false, "strongest_bragg_peak_of_the_cations": 0.285, "closest_pair_across_without_hydrogen": {"atoms": "Se–O", "angstrom": 2.8}, "hydrogens_on_no_anion": 0, "oxygens_with_two_or_more_hydrogens": 0, "quench_ps": 14.7, "structure_from_learned_potential": {"lattice_angstrom": [[11.424, 0.0, 0.0], [-5.712, 9.894, 0.0], [0.0, 0.0, 24.887]], "sites_fractional": [["W", 0.1175, 0.6469, 0.0673], ["Se", 0.7837, 0.3131, 0.0007], ["Se", 0.784, 0.3143, 0.1346], ["W", 0.2848, 0.9809, 0.0677], ["Se", 0.9514, 0.6473, 0.0004], ["Se", 0.9507, 0.6475, 0.1333], ["W", 0.1166, 0.1474, 0.0671], ["Se", 0.7842, 0.8142, 0.0005], ["Se", 0.7849, 0.8142, 0.1342], ["W", 0.2839, 0.481, 0.0673], ["Se", 0.9498, 0.1466, 0.0003], ["Se", 0.9503, 0.1462, 0.1343], ["W", 0.4511, 0.8143, 0.0676], ["Se", 0.116, 0.4787, 0.0011], ["Se", 0.1168, 0.4795, 0.1338], ["W", 0.4504, 0.3138, 0.0675], ["Se", 0.1185, 0.9811, 0.0004], ["Se", 0.1178, 0.9813, 0.134], ["W", 0.6172, 0.648, 0.0672], ["Se", 0.2842, 0.3143, 0.0003], ["Se", 0.2833, 0.3145, 0.1336], ["W", 0.784, 0.9809, 0.0676], ["Se", 0.45, 0.6477, 0.0009], ["Se", 0.4511, 0.6475, 0.134], ["W", 0.6171, 0.1475, 0.068], ["Se", 0.2845, 0.814, 0.0007], ["Se", 0.2843, 0.8134, 0.1339], ["W", 0.784, 0.4801, 0.0672], ["Se", 0.4511, 0.1474, 0.0007], ["Se", 0.4502, 0.1479, 0.1348], ["W", 0.9515, 0.8146, 0.0672], ["Se", 0.6172, 0.4805, 0.0007], ["Se", 0.6173, 0.4811, 0.134], ["W", 0.9493, 0.312, 0.0677], ["Se", 0.6168, 0.9812, 0.0013], ["Se", 0.6176, 0.9809, 0.1348], ["O", 0.7409, 0.7112, 0.7852], ["Sn", 0.3857, 0.6813, 0.5184], ["O", 0.8341, 0.0386, 0.4747], ["O", 0.4895, 0.9915, 0.7596], ["Ga", 0.1319, 0.9119, 0.4763], ["O", 0.9902, 0.5518, 0.6361], ["Ga", 0.405, 0.5911, 0.7065], ["O", 0.132, 0.2155, 0.7505], ["O", 0.1565, 0.9638, 0.8164], ["Sn", 0.6357, 0.1794, 0.7847], ["O", 0.762, 0.0308, 0.2756], ["O", 0.2722, 0.0756, 0.5077], ["O", 0.6997, 0.9149, 0.7153], ["O", 0.8076, 0.5055, 0.3312], ["Ga", 0.4201, 0.8132, 0.7734], ["Ga", 0.7202, 0.3187, 0.3535], ["Sn", 0.9123, 0.4608, 0.4643], ["O", 0.7448, 0.3305, 0.4265], ["Sn", 0.8279, 0.6614, 0.5238], ["Ga", 0.1528, 0.8556, 0.7636], ["O", 0.793, 0.3784, 0.7771], ["Sn", 0.8047, 0.6518, 0.3762], ["Sn", 0.9856, 0.6561, 0.2816], ["Sn", 0.9079, 0.6647, 0.6694], ["O", 0.74, 0.5287, 0.7123], ["O", 0.1107, 0.2454, 0.5226], ["O", 0.0453, 0.764, 0.5221], ["O", 0.4215, 0.3155, 0.4621], ["Ga", 0.2671, 0.8672, 0.2723], ["O", 0.9162, 0.7648, 0.3156], ["Ga", 0.8148, 0.8652, 0.7417], ["O", 0.0814, 0.8061, 0.6282], ["O", 0.6013, 0.1325, 0.328], ["Sn", 0.4436, 0.3985, 0.3831], ["Sn", 0.8026, 0.5665, 0.792], ["Sn", 0.1148, 0.6804, 0.5769], ["Ga", 0.9092, 0.9976, 0.4134], ["Ga", 0.4774, 0.3097, 0.823], ["O", 0.2765, 0.5263, 0.2382], ["O", 0.6559, 0.9506, 0.3935], ["O", 0.5594, 0.7683, 0.4697], ["O", 0.8493, 0.2995, 0.3118], ["O", 0.3023, 0.2774, 0.833], ["O", 0.3148, 0.2466, 0.2471], ["O", 0.9339, 0.8557, 0.6925], ["Sn", 0.6577, 0.1276, 0.5821], ["O", 0.912, 0.9862, 0.7946], ["O", 0.5583, 0.7534, 0.5745], ["O", 0.564, 0.6475, 0.8945], ["O", 0.6196, 0.4836, 0.8317], ["Ga", 0.9357, 0.2049, 0.5018], ["O", 0.2685, 0.5065, 0.4761], ["Sn", 0.5846, 0.9521, 0.3161], ["O", 0.2502, 0.9737, 0.7047], ["O", 0.0705, 0.5622, 0.4133], ["O", 0.7345, 0.9992, 0.6009], ["O", 0.5352, 0.3894, 0.6263], ["O", 0.3375, 0.7972, 0.4686], ["O", 0.2854, 0.417, 0.6911], ["Sn", 0.2158, 0.2027, 0.471], ["O", 0.1117, 0.3821, 0.3285], ["Ga", 0.9368, 0.1999, 0.3071], ["O", 0.0862, 0.4502, 0.7861], ["Sn", 0.1582, 0.4398, 0.404], ["Ga", 0.9238, 0.3304, 0.7594], ["O", 0.8028, 0.1651, 0.7944], ["Sn", 0.5858, 0.856, 0.6516], ["O", 0.3895, 0.4674, 0.3187], ["O", 0.5139, 0.9931, 0.6379], ["O", 0.8327, 0.4851, 0.5341], ["O", 0.5598, 0.6537, 0.666], ["O", 0.1594, 0.8685, 0.4109], ["O", 0.5264, 0.7834, 0.8183], ["O", 0.5738, 0.2081, 0.7102], ["Ga", 0.6731, 0.4011, 0.5766], ["O", 0.603, 0.582, 0.3951], ["Sn", 0.1018, 0.2605, 0.672], ["Ga", 0.9237, 0.367, 0.6203], ["Ga", 0.177, 0.4263, 0.5449], ["Sn", 0.7107, 0.898, 0.5276], ["O", 0.736, 0.3086, 0.6249], ["O", 0.8518, 0.2477, 0.5535], ["O", 0.0175, 0.1564, 0.8736], ["Ga", 0.3087, 0.3594, 0.763], ["Ga", 0.1056, 0.9644, 0.6592], ["Sn", 0.5178, 0.9526, 0.4423], ["O", 0.9838, 0.3261, 0.4475], ["O", 0.7794, 0.6202, 0.6074], ["O", 0.6199, 0.5215, 0.5306], ["O", 0.4133, 0.9024, 0.3688], ["O", 0.52, 0.2915, 0.3548], ["Sn", 0.544, 0.5611, 0.5957], ["Ga", 0.6143, 0.7583, 0.3971], ["Sn", 0.1117, 0.1067, 0.8195], ["O", 0.4146, 0.5466, 0.7779], ["Sn", 0.0997, 0.5985, 0.8296], ["O", 0.9377, 0.6035, 0.8509], ["O", 0.9586, 0.4923, 0.242], ["O", 0.0603, 0.0213, 0.4523], ["O", 0.5675, 0.2242, 0.5459], ["O", 0.1672, 0.7098, 0.3178], ["O", 0.4177, 0.8334, 0.2665], ["O", 0.5297, 0.192, 0.8426], ["Ga", 0.5807, 0.3715, 0.6956], ["O", 0.407, 0.7521, 0.7024], ["O", 0.2103, 0.6176, 0.8928], ["O", 0.9371, 0.281, 0.6901], ["O", 0.4502, 0.3274, 0.7475], ["O", 0.3064, 0.7357, 0.5796], ["O", 0.24, 0.3111, 0.4035], ["Sn", 0.227, 0.7466, 0.3957], ["Ga", 0.573, 0.6345, 0.822], ["O", 0.0731, 0.5171, 0.53], ["O", 0.7977, 0.8161, 0.4055], ["Sn", 0.2191, 0.3412, 0.2709], ["O", 0.3102, 0.029, 0.3007], ["Sn", 0.374, 0.6409, 0.2996], ["Ga", 0.851, 0.0699, 0.8421], ["O", 0.8644, 0.6199, 0.4468], ["O", 0.8407, 0.836, 0.5312], ["O", 0.9941, 0.6893, 0.7461], ["Ga", 0.4342, 0.0339, 0.6947], ["O", 0.3588, 0.5148, 0.5688], ["O", 0.0342, 0.2157, 0.2462], ["O", 0.1248, 0.1207, 0.6363], ["O", 0.4714, 0.0971, 0.4313], ["O", 0.5925, 0.9948, 0.5175], ["O", 0.0891, 0.3684, 0.6107], ["O", 0.5686, 0.7609, 0.3231], ["O", 0.2423, 0.7654, 0.7904], ["O", 0.3173, 0.6283, 0.3774], ["Ga", 0.4591, 0.1869, 0.4885], ["O", 0.6923, 0.9797, 0.8779], ["Ga", 0.434, 0.0984, 0.3536], ["O", 0.1182, 0.792, 0.2283], ["O", 0.9641, 0.1175, 0.3627], ["H", 0.8972, 0.3761, 0.2864], ["H", 0.048, 0.5082, 0.2329], ["H", 0.2938, 0.1633, 0.2662], ["H", 0.7887, 0.9639, 0.2703], ["H", 0.5853, 0.8611, 0.8427], ["H", 0.5907, 0.5878, 0.9099], ["H", 0.6948, 0.9315, 0.9097], ["H", 0.2784, 0.5934, 0.8846]]}, "structure_after_r2scan": {"lattice_angstrom": [[11.424, 0.0, 0.0], [-5.712, 9.894, 0.0], [0.0, 0.0, 24.887]], "sites_fractional": [["W", 0.0862, 0.6747, 0.0647], ["Se", 0.7532, 0.3412, 0.9975], ["Se", 0.7523, 0.3397, 0.1322], ["W", 0.253, 0.0077, 0.0643], ["Se", 0.9193, 0.6739, 0.9976], ["Se", 0.9203, 0.6742, 0.1322], ["W", 0.0853, 0.1736, 0.0646], ["Se", 0.7528, 0.8398, 0.9981], ["Se", 0.7532, 0.8414, 0.1318], ["W", 0.254, 0.5082, 0.0643], ["Se", 0.9195, 0.1743, 0.9973], ["Se", 0.9188, 0.1732, 0.132], ["W", 0.4205, 0.8408, 0.0639], ["Se", 0.0849, 0.5065, 0.998], ["Se", 0.0877, 0.5076, 0.1308], ["W", 0.4184, 0.3391, 0.0651], ["Se", 0.0859, 0.0074, 0.9973], ["Se", 0.0871, 0.0079, 0.1322], ["W", 0.5856, 0.6739, 0.065], ["Se", 0.2528, 0.3405, 0.9972], ["Se", 0.2518, 0.3407, 0.1313], ["W", 0.7529, 0.0083, 0.0645], ["Se", 0.4206, 0.6743, 0.9975], ["Se", 0.4197, 0.6751, 0.1317], ["W", 0.586, 0.1747, 0.0645], ["Se", 0.2527, 0.8406, 0.997], ["Se", 0.2552, 0.8417, 0.1306], ["W", 0.7537, 0.5073, 0.0652], ["Se", 0.4194, 0.1744, 0.9972], ["Se", 0.4192, 0.1732, 0.132], ["W", 0.9206, 0.8408, 0.065], ["Se", 0.5864, 0.5062, 0.9991], ["Se", 0.5856, 0.5067, 0.1323], ["W", 0.9185, 0.3394, 0.0648], ["Se", 0.5861, 0.0085, 0.9974], ["Se", 0.5859, 0.0076, 0.1316], ["O", 0.755, 0.7064, 0.7872], ["Sn", 0.3923, 0.6731, 0.5181], ["O", 0.8413, 0.0312, 0.4753], ["O", 0.5014, 0.9862, 0.7605], ["Ga", 0.1406, 0.9064, 0.4778], ["O", 0.999, 0.5461, 0.6371], ["Ga", 0.4124, 0.5848, 0.706], ["O", 0.1445, 0.209, 0.751], ["O", 0.1673, 0.9579, 0.8165], ["Sn", 0.6478, 0.1738, 0.7859], ["O", 0.7668, 0.0292, 0.2771], ["O", 0.2822, 0.0708, 0.5083], ["O", 0.7154, 0.9125, 0.7137], ["O", 0.806, 0.4943, 0.335], ["Ga", 0.4337, 0.8079, 0.7744], ["Ga", 0.721, 0.3084, 0.3563], ["Sn", 0.9174, 0.4525, 0.4652], ["O", 0.7462, 0.3207, 0.4299], ["Sn", 0.8368, 0.6549, 0.5253], ["Ga", 0.1648, 0.8464, 0.7654], ["O", 0.8052, 0.3732, 0.7781], ["Sn", 0.8083, 0.6436, 0.378], ["Sn", 0.9859, 0.6476, 0.2816], ["Sn", 0.9184, 0.6609, 0.6704], ["O", 0.7531, 0.5242, 0.7138], ["O", 0.1186, 0.2387, 0.5235], ["O", 0.054, 0.7586, 0.5239], ["O", 0.43, 0.3126, 0.4632], ["Ga", 0.2683, 0.8558, 0.2714], ["O", 0.9185, 0.7558, 0.3173], ["Ga", 0.826, 0.8606, 0.7436], ["O", 0.0934, 0.8017, 0.6294], ["O", 0.6049, 0.1244, 0.3288], ["Sn", 0.448, 0.3919, 0.3829], ["Sn", 0.8207, 0.5629, 0.7938], ["Sn", 0.1252, 0.6756, 0.5784], ["Ga", 0.9167, 0.9903, 0.414], ["Ga", 0.491, 0.3069, 0.8249], ["O", 0.2866, 0.5199, 0.2369], ["O", 0.6601, 0.9437, 0.3941], ["O", 0.5657, 0.7587, 0.4704], ["O", 0.8592, 0.2962, 0.3185], ["O", 0.3147, 0.2718, 0.8333], ["O", 0.3212, 0.241, 0.2453], ["O", 0.9441, 0.8516, 0.6933], ["Sn", 0.6662, 0.1206, 0.5825], ["O", 0.9234, 0.9827, 0.7961], ["O", 0.5659, 0.7461, 0.575], ["O", 0.5198, 0.6122, 0.8894], ["O", 0.6358, 0.4806, 0.8328], ["Ga", 0.943, 0.1968, 0.5029], ["O", 0.2741, 0.4987, 0.4763], ["Sn", 0.5882, 0.9436, 0.3162], ["O", 0.2613, 0.9663, 0.7063], ["O", 0.0754, 0.5541, 0.4144], ["O", 0.7433, 0.9922, 0.6004], ["O", 0.5463, 0.3845, 0.6278], ["O", 0.3441, 0.7893, 0.4689], ["O", 0.2967, 0.4097, 0.6904], ["Sn", 0.224, 0.1965, 0.4719], ["O", 0.1205, 0.376, 0.3279], ["Ga", 0.9433, 0.1943, 0.3084], ["O", 0.1006, 0.4405, 0.7887], ["Sn", 0.1624, 0.4312, 0.4037], ["Ga", 0.9365, 0.3252, 0.762], ["O", 0.8145, 0.1596, 0.7967], ["Sn", 0.5961, 0.8501, 0.6519], ["O", 0.395, 0.459, 0.3184], ["O", 0.5252, 0.9885, 0.639], ["O", 0.8415, 0.4782, 0.5357], ["O", 0.5693, 0.6478, 0.6664], ["O", 0.166, 0.8609, 0.4125], ["O", 0.5517, 0.7852, 0.8147], ["O", 0.585, 0.2032, 0.7114], ["Ga", 0.6807, 0.3925, 0.5772], ["O", 0.6066, 0.575, 0.396], ["Sn", 0.1116, 0.2544, 0.6733], ["Ga", 0.9328, 0.3612, 0.6222], ["Ga", 0.1841, 0.4193, 0.5456], ["Sn", 0.7166, 0.89, 0.5274], ["O", 0.7448, 0.3016, 0.6259], ["O", 0.8605, 0.2414, 0.5547], ["O", 0.031, 0.1528, 0.8748], ["Ga", 0.3206, 0.3541, 0.7636], ["Ga", 0.117, 0.9592, 0.6613], ["Sn", 0.522, 0.9464, 0.4424], ["O", 0.9899, 0.3192, 0.4491], ["O", 0.7908, 0.6187, 0.6084], ["O", 0.6287, 0.5138, 0.532], ["O", 0.417, 0.8946, 0.3692], ["O", 0.5215, 0.2813, 0.3562], ["Sn", 0.5514, 0.5539, 0.5964], ["Ga", 0.6195, 0.7519, 0.3974], ["Sn", 0.1239, 0.1017, 0.821], ["O", 0.4241, 0.5419, 0.7768], ["Sn", 0.1257, 0.5894, 0.8349], ["O", 0.9621, 0.5978, 0.8506], ["O", 0.9369, 0.4775, 0.2432], ["O", 0.0687, 0.0148, 0.4527], ["O", 0.5745, 0.2167, 0.5467], ["O", 0.167, 0.7007, 0.3186], ["O", 0.4206, 0.8243, 0.2673], ["O", 0.5414, 0.1869, 0.8433], ["Ga", 0.5944, 0.3677, 0.697], ["O", 0.4189, 0.7484, 0.7026], ["O", 0.253, 0.618, 0.8922], ["O", 0.9482, 0.2766, 0.6922], ["O", 0.4655, 0.3267, 0.749], ["O", 0.3169, 0.7306, 0.5796], ["O", 0.2451, 0.3028, 0.4044], ["Sn", 0.2314, 0.738, 0.3957], ["Ga", 0.5826, 0.6256, 0.8214], ["O", 0.0829, 0.5126, 0.5317], ["O", 0.8027, 0.8094, 0.4066], ["Sn", 0.2236, 0.3338, 0.2678], ["O", 0.3125, 0.0182, 0.3], ["Sn", 0.3792, 0.6316, 0.2992], ["Ga", 0.8627, 0.0647, 0.8451], ["O", 0.8709, 0.6131, 0.4483], ["O", 0.8467, 0.8284, 0.5303], ["O", 0.005, 0.6856, 0.7461], ["Ga", 0.4454, 0.0293, 0.6962], ["O", 0.3667, 0.5069, 0.5689], ["O", 0.0361, 0.2068, 0.2467], ["O", 0.1368, 0.1155, 0.638], ["O", 0.476, 0.0903, 0.4315], ["O", 0.5995, 0.988, 0.5175], ["O", 0.0973, 0.3613, 0.6118], ["O", 0.5729, 0.7534, 0.3238], ["O", 0.255, 0.7565, 0.7913], ["O", 0.3218, 0.6204, 0.3773], ["Ga", 0.47, 0.1848, 0.4882], ["O", 0.7045, 0.9747, 0.8812], ["Ga", 0.4358, 0.0892, 0.3526], ["O", 0.1174, 0.7809, 0.229], ["O", 0.9713, 0.1152, 0.3653], ["H", 0.8941, 0.3659, 0.2898], ["H", 0.0157, 0.4904, 0.2233], ["H", 0.2941, 0.1538, 0.2623], ["H", 0.7917, 0.9662, 0.2625], ["H", 0.5961, 0.8511, 0.8449], ["H", 0.5423, 0.5547, 0.91], ["H", 0.7093, 0.9346, 0.915], ["H", 0.3292, 0.6039, 0.8843]]}, "definitions": "The barrier for holes is the channel's valence edge less the insulator's, and that for electrons is the insulator's conduction edge less the channel's. By our own rule, the glass's valence edge passes over one filled level for every 20 anions, which in oxides usually puts it 0.2 to 0.7 eV under the highest, and with nitrogen can put it further. Its conduction edge passes over up to as many empty levels that are spread over fewer than ten atoms.", "run_times": ["r²SCAN and HSE06 on the channel in our DFT code, 2 runs (3 to 12 atoms): 24 to 45 s each on 16 vCPUs (AMD EPYC, Intel Xeon).", "melt, quench and vibrations of the glass with PET-MAD, 6 runs (121 atoms): 1,995 to 3,324 s each on 4 vCPUs (AMD EPYC).", "r²SCAN relaxation of the glass in our DFT code, 6 runs (121 atoms): 168 to 764 s each on 16 vCPUs (AMD EPYC, Intel Xeon).", "levels of the glass in our DFT code, once with HSE06 and twice with dielectric-dependent PBE0, 6 runs (121 atoms): 390 to 684 s each on 16 vCPUs (AMD EPYC, Intel Xeon).", "melt and quench of the film with PET-MAD, 16 runs (144 atoms): 1,866 to 4,532 s each on 4 vCPUs (AMD EPYC).", "relaxation of the sheet on the film with PET-MAD and D3, 16 runs (180 atoms): 443 to 1,261 s each on 4 vCPUs (AMD EPYC).", "r²SCAN+rVV10 relaxation of the stack in our DFT code, 16 runs (180 atoms): 93 to 167 s each on 16 vCPUs (AMD EPYC, Intel Xeon)."]}